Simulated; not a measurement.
{"formula": "LaPd2As2", "space_group": "P4/nmm", "property": "plasma frequency and Fermi velocity", "method": {"name": "r²SCAN", "program": "The DFT code and BoltzTraP2 26.3.1", "known_error": "In our tests on 28 metals, its plasma frequencies missed the measured ones by 13% in the median and were mostly too high, most of all in the magnets Fe and FeSn, at 1.7 and 2.6 times the measured."}, "notes": ["BoltzTraP2 interpolated the bands from 1680 irreducible k-points. The sums over the Fermi surface are at 300 K, without spin–orbit coupling. The plasma frequency is Drude's, unscreened. All electrons are taken to have one mean free path λ, which isn't calculated. Correlations that make electrons heavier are left out."], "structure": {"origin_choice": 2, "cell": {"a": 4.472, "c": 9.851}, "sites": [["La", "2c", 0.25, 0.25, 0.2501], ["Pd", "2a", 0.75, 0.25, 0], ["Pd", "2c", 0.25, 0.25, 0.6166], ["As", "2b", 0.75, 0.25, 0.5], ["As", "2c", 0.25, 0.25, 0.8686]], "relaxed_in": "r²SCAN", "starting_structure": "a calculated one from the Alexandria database"}, "values": {"plasma_frequency_eV": 3.89, "rms_fermi_velocity_1e5_m_per_s": 6.13, "resistivity_times_mean_free_path_1e-16_ohm_m2": 20.7, "lowest_plasma_frequency_eV": 2.71, "highest_plasma_frequency_eV": 4.36, "resistivity_times_mean_free_path_along_best_axis_1e-16_ohm_m2": 16.1, "resistivity_times_mean_free_path_along_worst_axis_1e-16_ohm_m2": 47.9}, "ground_state": {"method": "r²SCAN", "program": "dft", "energy_above_hull_meV_per_atom": 0, "magnetic_order": "none"}, "notes_on_the_results": {"notes": ["The plasma frequency is 4.36 eV in the ab plane and 2.71 along c, with a root mean square of 3.89. On their own k-mesh, these sums have 0.30 states per eV and atom at the Fermi level.", "The resistivity times λ is 16.1 × 10⁻¹⁶ Ω m² in the ab plane and 47.9 along c, with a harmonic mean of 20.7."]}, "run_times": {"this_property": ["r²SCAN single point with band energies (10 atoms, 256 k-points, bands at 50 k-points): 21 s on 4 vCPUs (AMD EPYC).", "r²SCAN single point with band energies, 9 runs (10 atoms, 256 k-points): from 10 s (bands at 115 k-points) to 36 s (bands at 320 k-points) on 16 vCPUs (AMD EPYC), summing to 3.4 min.", "BoltzTraP2, band interpolation and Boltzmann transport, 5 runs (10 atoms, 7 bands): from 5 s (50 irreducible k-points) to 31 s (1,680 irreducible k-points) on 4 vCPUs (AMD EPYC), summing to 59 s.", "Together these used 59 vCPU-minutes."]}}